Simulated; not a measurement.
{"formula": "CuAuZn", "space_group": "I4mm", "property": "Bader charges", "method": {"name": "r²SCAN, with Bader's analysis of the density", "program": "our DFT code", "known_error": "In our tests on over 100 crystals, our DFT code's and VASP's mean charges of an element differed by 0.01 e in the median, and by about 0.3 e at most, in perchlorates, where our DFT code's match a calculation with all the electrons."}, "notes": ["A Bader charge is not an oxidation state: in a salt it's usually smaller, and in an alloy it also counts how the atoms share the space.", "Our own script averages the atoms' charges, and gives any maximum of the density on a bond between two like atoms of a non-metal or metalloid to those atoms.", "Electrons between the atoms, as in an electride, count as an atom's unless the density has a maximum there.", "The values leave out spin–orbit coupling."], "values": {"mean_charges_e": {"Cu": 0.13, "Au": -0.59, "Zn": 0.46}, "mean_basin_volumes_Å3": {"Cu": 11.9, "Au": 19.2, "Zn": 11.5}}, "structure": {"cell": {"a": 3.129, "c": 8.687}, "sites": [["Cu", "2a", 0, 0, 0], ["Au", "2a", 0, 0, 0.3225], ["Zn", "2a", 0, 0, 0.6446]], "relaxed_in": "r²SCAN", "starting_structure": "a calculated one from the Alexandria database"}, "ground_state": {"method": "r²SCAN", "program": "our DFT code", "energy_above_hull_meV_per_atom": 21, "magnetic_order": "none"}, "run_times": {"this_property": ["Our DFT code, r²SCAN single point with Bader charges (3 atoms, 5,400 k-points): 22 s on 4 vCPUs (AMD EPYC)."]}}